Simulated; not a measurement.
{"formula": "CuSbSe2", "space_group": "Pnma", "property": "point defect", "of": {"defect": "Te on Sb's site"}, "method": {"name": "HSE06 supercell at one k-point, with the atoms held where r²SCAN+rVV10 left them after a search in PBEsol, and corrected for its size", "program": "VASP 6.6.1, with our DFT code for the band gap and the permittivities, and pydefect 0.10.1 for the correction", "known_error": "Twenty donors' levels were 0.13 eV from measured ones on average, but the eight deeper than 0.1 eV were 0.3 off and the worst 1.2."}, "notes": ["Charges from +1 to −1 were calculated, in a supercell of 64 atoms whose images lie 10.2 Å apart. There, at one mean-value k-point, away from Γ, VASP relaxed eleven defect structures with PBEsol, and then, with r²SCAN+rVV10, the best at each charge that the defect held. A relaxation stops, often at its first step in the second functional, once it is predicted to gain under 4 meV more in the first or 8 meV in the second, and that gain is counted. One that runs out of steps may have up to 50 meV left. The size correction (after Kumagai and Oba) uses a static permittivity of 16 to 55 by axis.", "Only the nearest neighbours are listed, so longer bonds may be left out.", "The remaining notes are on the crystal's structure and ground state.", "r²SCAN+rVV10 puts Cu's and Ag's filled d levels too high, so such a compound's gap is typically 0.6 to 1.1 eV too narrow, and can close."], "caution": "Some of these results are doubtful; see the notes after them.", "values": {"host_band_gap_eV": 1.21, "stable_charges": [1, -1], "further_charges_may_be_stable": true, "transition_levels": [{"charges": "+1/-1", "above_valence_band_eV": 0.56, "below_conduction_band_eV": 0.64}]}, "structure": {"cell": {"a": 6.347, "b": 3.969, "c": 14.923}, "sites": [["Cu", "4c", 0.2462, 0.25, 0.1716], ["Sb", "4c", 0.2749, 0.25, 0.9404], ["Se", "4c", 0.1213, 0.25, 0.3236], ["Se", "4c", 0.3756, 0.25, 0.5972]], "relaxed_in": "r²SCAN+rVV10", "starting_structure": "a calculated one from the Materials Project"}, "ground_state": {"method": "r²SCAN+rVV10", "program": "our DFT code", "energy_above_hull_meV_per_atom": 0, "magnetic_order": "none"}, "notes_on_the_results": {"notes": ["VASP then ran HSE06 on three of the defect's structures and on the perfect cell, with the atoms held. Those are the states that were stable in r²SCAN or might become so, and the hybrid hasn't tested any other charge. The valence-band top is the perfect cell's highest level, moved by r²SCAN's step from its k-point to the true top, and the gap of 1.2 eV is HSE06's by our DFT code. These values leave out spin–orbit coupling, which narrows the ground state's gap by 0.04 eV.", "As the Fermi level rises through the gap, the defect's charge goes from +1 to −1. (+1/−1) lies 0.56 eV above the valence-band top and 0.64 eV below the conduction-band bottom. It takes more than one electron at once, but there the charge 0 lies 0.04 eV higher, so near that a negative U isn't shown.", "Counting from the valence-band top, the study from r²SCAN+rVV10's energies, in the same gap, has (+1/0) at 0.65 eV; (0/−1) at 0.66 eV.", "At a charge of +1, it has 3 Se at 2.59 to 2.71 Å, where Sb had 3 Se at 2.60 to 2.72 Å. At a charge of −1, it has 4 Se at 2.66 to 3.25 Å, where Sb had 5 Se at 2.60 to 3.21 Å (of which 1 Se is now 3.28 Å away).", "Not every starting structure settled in the search for a distortion that traps an electron at a charge of +1, so a lower state at a charge of 0 may have been missed."]}, "run_times": {"this_property": ["Our DFT code, r²SCAN single point, 2 runs (16 atoms): 11 s (24 k-points) and 31 s (112 k-points) on 4 vCPUs (AMD EPYC).", "Our DFT code, r²SCAN single point with band energies, 3 runs (16 atoms, 72 k-points): from 9 s (bands at 32 k-points) to 17 s (bands at 95 k-points) on 16 vCPUs (AMD EPYC), summing to 36 s.", "Our DFT code, r²SCAN single point with band energies, 2 runs (16 atoms): 22 s (72 k-points, bands at 6 k-points) and 24 s (64 k-points, bands at 4 k-points) on 4 vCPUs (AMD EPYC).", "Our DFT code, HSE06 single point with band energies (16 atoms, 64 k-points, bands at 3 k-points): 3.3 min on 32 vCPUs (AMD EPYC).", "Our DFT code, HSE06 single point (16 atoms, 64 k-points): 2.2 min on 32 vCPUs (AMD EPYC).", "Our DFT code, r²SCAN DFPT Γ-point phonons, permittivity and Born charges with their ground state (16 atoms, 72 k-points, 200-point k-mesh for the density and further k-points of its own for the field's response): 6.0 min on 16 vCPUs (AMD EPYC).", "pydefect, finite-size charge corrections, 15 runs: 2 to 3 s each on 4 vCPUs (AMD EPYC), summing to 35 s.", "Its runs, timed or not, include those on the perfect crystal, and the semilocal search for the defect's structures."]}}